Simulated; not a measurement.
{"formula": "K2YNpO6", "space_group": "Fm-3m", "property": "spin–orbit splittings at the band edges", "method": {"name": "r²SCAN with spin–orbit coupling", "program": "dft", "known_error": "In our tests on 11 semiconductors with no atom heavier than tellurium, r²SCAN's split-off energies were typically 5% under the measured ones (in Carrier and Wei, arXiv:cond-mat/0403409), while its gaps are usually too narrow, and its spin splittings have had only one test against measurement (Sakano et al., arXiv:1205.3005)."}, "notes": ["The bands, and so the gap, were made self-consistent with spin–orbit coupling, with no atom moved.", "The crystal has an inversion, which with time reversal keeps every level twofold, so no band's spins are split.", "The remaining notes are on the crystal's structure and ground state.", "Where empty 5f levels set the gap, that in r²SCAN can be far narrower than a hybrid functional's, and we haven't tested it against measurement.", "With spin–orbit coupling a gap in r²SCAN is usually too narrow, so it needn't be nearer the real one than the gap without."], "values": {"r²SCAN_gap_without_the_coupling_eV": 1.42, "r²SCAN_gap_with_the_coupling_eV": 1.11, "valence_top_at": "W", "conduction_bottom_at": "L", "valence_spin_splitting_meV": 0, "valence_spin_splitting_coefficient_α_eV_Å": 0, "conduction_spin_splitting_meV": 0, "conduction_spin_splitting_coefficient_α_eV_Å": 0}, "structure": {"cell": {"a": 8.521}, "sites": [["K", "8c", 0.25, 0.25, 0.25], ["Y", "4a", 0, 0, 0], ["Np", "4b", 0.5, 0.5, 0.5], ["O", "24e", 0.2636, 0, 0]], "relaxed_in": "r²SCAN", "starting_structure": "a calculated one from the Alexandria database"}, "ground_state": {"method": "r²SCAN", "program": "dft", "energy_above_hull_meV_per_atom": 10, "magnetic_order": "none"}, "notes_on_the_results": {"notes": ["Without the coupling, neither edge is a threefold level that lies clear of the other bands, so no split-off energy is given."]}, "run_times": {"this_property": ["r²SCAN+SOC single point with band energies (10 atoms, 4×4×4 k-mesh, with a search for the band edges over many further k-points): 28 s on 16 vCPUs (Intel Xeon)."]}}